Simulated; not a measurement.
{"formula": "Nb2SeS3", "space_group": "P3m1", "property": "band gap", "method": {"name": "HSE06, without phonons or spin–orbit coupling", "program": "dft", "known_error": "In our tests HSE06 left no gap in two magnets that are measured to have one of about 1 eV or more."}, "notes": ["The calculation keeps the crystal's symmetry, so it could miss a gap that needs orbitals or charges to order, or atoms to pair.", "Spin–orbit coupling, which is left out, can open a gap in a partly filled 4d or 5d shell.", "An atomic sphere holds only a third to three quarters of a 4d or 5d ion's spin.", "The remaining notes are on the crystal's structure and ground state.", "r²SCAN+rVV10 can give a metal moments that are too large, or that the real one lacks, and can choose the wrong order."], "caution": "The crystal's structure or ground state is in some doubt; see the notes after the results.", "structure": {"cell": {"a": 3.377, "c": 12.295}, "sites": [["Nb", "1a", 0, 0, 0], ["Nb", "1a", 0, 0, 0.4853], ["Se", "1b", "1/3", "2/3", 0.6258], ["S", "1b", "1/3", "2/3", 0.3621], ["S", "1c", "2/3", "1/3", 0.1257], ["S", "1c", "2/3", "1/3", 0.8741]], "relaxed_in": "r²SCAN+rVV10", "starting_structure": "a calculated one from the Open Quantum Materials Database"}, "values": {"band_gap_eV": 0.0, "sizes_of_the_largest_moments_within_atomic_spheres_μB": {"Nb": 0.52}}, "ground_state": {"method": "r²SCAN+rVV10", "program": "dft", "energy_above_hull_meV_per_atom": 11, "band_gap_eV": 0.0, "magnetic_order": "ferromagnetic", "kind_of_order_is_decided_in_this_method": false}, "notes_on_the_results": {"notes": ["It isn't counted as a half-metal in HSE06: the minority spin has a gap of 0.68 eV, but the Fermi level lies at or beyond its upper edge.", "The remaining notes are on the crystal's structure and ground state.", "The magnetic order is undecided, since the lowest states are too close to rank with confidence."]}, "run_times": {"this_property": ["HSE06 single point with band energies, 2 runs (6 atoms, 144 k-points, bands at 5 k-points, spin-polarised): 49 to 56 s each on 16 vCPUs (AMD EPYC).", "PBEsol+U single point, 6 runs (6 atoms, 36 k-points, spin-polarised): 4 to 9 s each on 4 vCPUs (AMD EPYC), summing to 43 s.", "PBEsol+U search for the lowest filling of the orbitals (6 atoms, 36 k-points, spin-polarised, light settings): 19 s on 4 vCPUs (AMD EPYC).", "Together these used 32 vCPU-minutes."]}}